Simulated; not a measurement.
{"material": "amorphous Hf₇₈Mg₂₂ oxide", "family": "amorphous high-κ oxides", "design": {"base": "Hf", "second": "Mg", "second_percent": 22, "third": null, "third_percent": 0, "fourth": null, "fourth_percent": 0, "nitrogen": 0}, "nominal_atomic_percent": {"Hf": 28.06, "Mg": 7.91, "O": 64.03}, "method": "One cell of this glass, which learned potentials quenched from the melt and DFT then relaxed. One cell's values scatter about the glass's. Springs kept the hot anions from pairing. So fast a quench leaves more disorder than a real glass has, and the composition may really crystallise or unmix. VASP then calculated the cells in r²SCAN+rVV10 at one k-point, without spin. A cell counts as relaxed if no force is over 0.15 eV/Å. A learned potential proposes how the ions follow a strain or a field, and directions in which it slides are pinned. That can leave one cell's modulus a fifth too high. The moduli are Voigt's averages, an upper bound. Neighbours are counted within 1.32 times the cation's usual distance to its three nearest anions, and their means are over the cations. The mean bond length averages each kind of bond's median. The formation energy is from the elements' crystals and molecules, whose runs had their own cutoff and k-meshes, with no correction. The electrons' responses are plain r²SCAN's. The spectrum is of independent electrons on a finer mesh, with the empty bands raised by HSE06's shift. Tauc's line is fitted where α is 30,000 to 200,000 per cm, and no gap is given where it ends well below the cells' lowest transitions. The index is at 633 nm, from ε∞ in a finite field, with that spectrum's dispersion.", "check_against_measurements": {"summary": "Against measurements on dense films and bulk glasses of oxides and oxynitrides, this method's mean error, and its root-mean-square error in a change, were: density 1% low and 5% (45 cases); Young's modulus 18% low and 21% (29 cases); index 1% high and 3% (34 cases); dielectric constant κ 3% low and 37% (76 cases); Tauc gap 13% low and 23% (31 cases, and 1 with no value). Over amorphous materials of all sorts, they were 1% high and 2% for 50 bond lengths, and 1% high and 13% for 53 coordination numbers. No formation energy or thermal conductivity was compared.", "properties": {"density": {"bar": "met", "least_change_taken_as_resolved": "12%"}, "Young's modulus": {"bar": "missed, with an error in a change of 21% (23% among films), against a bar of 11% and 64% for predicting no change", "least_change_taken_as_resolved": "26%"}, "refractive index": {"bar": "missed, with an error in a change of 4.1% among films, against a bar of 3.5% and 19% for predicting no change", "least_change_taken_as_resolved": "7%"}, "dielectric constant κ": {"bar": "missed, with an error in a change of 37% (45% among films), against a bar of 15% and 90% for predicting no change", "least_change_taken_as_resolved": "57%"}, "Tauc gap": {"bar": "missed, with an error in a change of 23%, against a bar of 9% and 39% for predicting no change", "least_change_taken_as_resolved": "26%"}, "mean bond length": {"bar": "missed, with an error in a change of 2.7% among films, against a bar of 2% and 22% for predicting no change", "least_change_taken_as_resolved": "4%"}, "mean coordination number": {"bar": "missed, with an error in a change of 13% (15% among films), against a bar of 10% and 69% for predicting no change", "least_change_taken_as_resolved": "17%"}}}, "atoms_in_the_cell": {"Hf": 28, "Mg": 8, "O": 64}, "density_g_per_cm3": 8.831, "youngs_modulus_gpa": 157.951, "mean_coordination": 6.25, "mean_bond_length_angstrom": 2.1, "formation_energy_ev_per_atom": -3.63, "static_dielectric_constant": 18.011, "refractive_index": 2.053, "tauc_gap_ev": 5.731, "bulk_modulus_gpa": 157.152, "shear_modulus_gpa": 59.269, "electronic_dielectric_constant": 4.101, "hse06_gap_between_levels_at_gamma_ev": 5.855, "failures": [], "structure_from_the_learned_potential": {"cubic_cell_side_angstrom": 10.558, "positions_angstrom": {"Hf": [[3.442, 9.615, 10.162], [8.325, 8.733, 2.645], [3.107, 4.021, 2.958], [5.66, 6.526, 2.348], [6.605, 7.425, 7.23], [10.292, 5.837, 2.593], [0.065, 2.608, 2.473], [5.688, 4.049, 5.243], [8.031, 3.509, 7.967], [3.039, 4.252, 8.148], [6.944, 9.426, 9.973], [0.286, 4.172, 5.452], [0.765, 10.233, 1.47], [10.36, 6.434, 7.605], [5.583, 1.315, 2.146], [10.356, 0.553, 5.381], [2.63, 7.392, 1.833], [3.709, 6.876, 5.491], [9.122, 9.497, 7.774], [1.827, 9.556, 7.299], [6.833, 0.976, 5.232], [2.829, 2.123, 0.346], [0.777, 8.367, 4.373], [7.733, 6.457, 10.303], [3.252, 1.797, 6.096], [5.661, 3.806, 10.235], [8.338, 1.709, 0.308], [0.481, 4.507, 10.254]], "Mg": [[5.628, 8.937, 4.153], [0.361, 1.5, 9.192], [2.988, 0.339, 3.494], [5.196, 1.223, 8.281], [10.417, 7.775, 10.437], [7.701, 3.643, 2.824], [8.067, 6.275, 4.802], [4.098, 6.909, 9.189]], "O": [[7.042, 4.888, 8.978], [8.562, 0.155, 9.426], [4.948, 0.121, 3.635], [3.88, 5.03, 4.633], [1.907, 0.364, 5.337], [9.431, 2.94, 9.363], [2.366, 8.321, 5.721], [9.636, 9.257, 1.164], [1.125, 4.21, 3.524], [3.025, 0.577, 7.731], [9.571, 5.808, 9.494], [3.043, 8.522, 8.537], [1.774, 3.61, 1.234], [6.787, 2.305, 9.139], [9.532, 4.506, 6.972], [10.28, 10.077, 3.598], [1.798, 3.273, 6.493], [10.373, 1.426, 0.657], [5.255, 8.078, 5.915], [6.955, 7.485, 3.63], [1.653, 3.031, 9.345], [0.3, 8.294, 8.395], [6.868, 8.138, 1.105], [1.017, 6.188, 0.868], [6.379, 2.416, 3.866], [4.104, 7.919, 0.505], [8.742, 1.981, 2.401], [1.363, 5.45, 8.577], [8.931, 6.736, 1.412], [3.759, 5.647, 1.977], [1.454, 6.735, 3.383], [3.557, 2.403, 4.17], [2.037, 9.204, 2.899], [7.402, 10.025, 3.929], [4.179, 2.529, 9.444], [4.238, 7.65, 3.429], [6.952, 0.274, 1.0], [9.557, 7.488, 3.787], [9.163, 4.795, 4.007], [8.552, 0.496, 6.269], [6.826, 2.901, 1.12], [0.219, 0.396, 7.6], [7.094, 9.337, 7.671], [4.341, 2.979, 1.57], [1.848, 0.42, 10.233], [7.156, 2.87, 6.253], [1.674, 1.32, 2.396], [9.787, 4.186, 1.383], [0.705, 6.135, 5.839], [3.97, 0.484, 1.155], [8.595, 7.299, 6.784], [8.545, 8.148, 9.455], [3.765, 6.055, 7.296], [1.62, 8.655, 0.485], [5.209, 10.202, 9.422], [6.586, 5.618, 6.083], [10.31, 2.351, 4.584], [6.306, 5.461, 0.777], [6.31, 4.957, 3.461], [5.199, 0.898, 6.296], [10.475, 9.098, 6.059], [6.08, 7.376, 9.153], [4.415, 3.379, 6.841], [4.076, 5.022, 9.686]]}}, "structure_relaxed_by_dft": {"cubic_cell_side_angstrom": 10.534, "positions_angstrom": {"Hf": [[3.44, 9.59, 10.164], [8.313, 8.707, 2.637], [3.098, 4.015, 2.942], [5.644, 6.535, 2.313], [6.572, 7.394, 7.216], [10.271, 5.828, 2.602], [0.061, 2.603, 2.472], [5.677, 4.034, 5.213], [8.004, 3.49, 7.944], [3.04, 4.241, 8.12], [6.93, 9.401, 9.949], [0.29, 4.162, 5.447], [0.757, 10.209, 1.471], [10.34, 6.422, 7.592], [5.576, 1.322, 2.139], [10.331, 0.558, 5.371], [2.615, 7.37, 1.834], [3.688, 6.855, 5.461], [9.089, 9.478, 7.746], [1.824, 9.535, 7.293], [6.815, 0.97, 5.22], [2.811, 2.117, 0.346], [0.788, 8.364, 4.371], [7.717, 6.437, 10.277], [3.24, 1.785, 6.068], [5.645, 3.793, 10.207], [8.321, 1.699, 0.301], [0.477, 4.496, 10.231]], "Mg": [[5.622, 8.904, 4.154], [0.363, 1.498, 9.167], [2.997, 0.35, 3.472], [5.164, 1.203, 8.256], [10.389, 7.756, 10.414], [7.677, 3.654, 2.808], [8.075, 6.293, 4.821], [4.083, 6.892, 9.173]], "O": [[7.028, 4.883, 8.945], [8.551, 0.154, 9.396], [4.96, 0.111, 3.623], [3.845, 4.999, 4.632], [1.898, 0.353, 5.31], [9.41, 2.939, 9.346], [2.362, 8.308, 5.724], [9.601, 9.242, 1.143], [1.112, 4.213, 3.515], [3.023, 0.582, 7.71], [9.556, 5.806, 9.476], [3.033, 8.502, 8.533], [1.759, 3.611, 1.232], [6.771, 2.292, 9.111], [9.513, 4.493, 6.964], [10.266, 10.065, 3.574], [1.794, 3.266, 6.488], [10.352, 1.424, 0.656], [5.235, 8.055, 5.902], [6.945, 7.456, 3.615], [1.646, 3.025, 9.326], [0.298, 8.285, 8.376], [6.847, 8.108, 1.097], [1.01, 6.179, 0.88], [6.364, 2.409, 3.849], [4.117, 7.894, 0.533], [8.714, 1.975, 2.401], [1.369, 5.447, 8.564], [8.906, 6.728, 1.418], [3.744, 5.631, 1.965], [1.466, 6.722, 3.397], [3.556, 2.378, 4.138], [2.049, 9.19, 2.887], [7.402, 9.985, 3.943], [4.168, 2.514, 9.417], [4.225, 7.623, 3.434], [6.942, 0.264, 1.002], [9.549, 7.477, 3.784], [9.129, 4.792, 4.007], [8.529, 0.501, 6.267], [6.813, 2.886, 1.112], [0.221, 0.41, 7.568], [7.065, 9.309, 7.65], [4.332, 2.979, 1.55], [1.842, 0.409, 10.192], [7.138, 2.856, 6.226], [1.684, 1.33, 2.371], [9.753, 4.18, 1.383], [0.719, 6.12, 5.828], [3.961, 0.478, 1.158], [8.572, 7.272, 6.769], [8.522, 8.125, 9.426], [3.776, 6.044, 7.279], [1.617, 8.631, 0.488], [5.195, 10.175, 9.408], [6.573, 5.598, 6.061], [10.276, 2.355, 4.577], [6.3, 5.43, 0.776], [6.249, 4.94, 3.429], [5.175, 0.892, 6.267], [10.441, 9.081, 6.044], [6.058, 7.361, 9.144], [4.405, 3.365, 6.815], [4.064, 5.008, 9.672]]}}, "run_times": ["melt and quench on the learned potential PET-MAD-S 1.6 (with VASP's single points, to correct its pressure), 6 runs (100 atoms): 5,430 to 9,739 s each on 4 vCPUs (AMD EPYC, Intel Xeon).", "r²SCAN+rVV10 relaxation in VASP, 6 runs (100 atoms): 250 to 488 s each on 16 vCPUs (AMD EPYC, Intel Xeon).", "r²SCAN response to a field in VASP, 4 runs (100 atoms): 985 to 2,220 s each on 16 vCPUs (AMD EPYC, Intel Xeon).", "r²SCAN+rVV10 force constants in VASP, 4 runs (100 atoms): 435 to 801 s each on 16 vCPUs (AMD EPYC, Intel Xeon).", "r²SCAN+rVV10 elastic constants in VASP, 6 runs (100 atoms): 745 to 1,192 s each on 16 vCPUs (AMD EPYC, Intel Xeon).", "HSE06 levels in VASP, 4 runs (100 atoms): 148 to 271 s each on 16 vCPUs (AMD EPYC, Intel Xeon).", "r²SCAN optical spectrum in VASP, 4 runs (100 atoms): 412 to 868 s each on 16 vCPUs (AMD EPYC, Intel Xeon)."]}